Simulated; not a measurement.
{"formula": "KPb2Cl6", "space_group": "P4_2/mnm", "property": "relaxed structure and formation energy", "method": {"name": "r²SCAN+rVV10", "program": "dft"}, "notes": ["A learned potential took the relaxation's first steps, and DFT finished it. No distortion of lower symmetry was looked for, except any that an order of spins or orbitals brings, so the crystal may be unstable against one.", "The values with spin–orbit coupling rest on a further run, with no atom moved. All the others leave it out. In our tests on four compounds of Pb, formation energies lay 0.12 eV per atom below measured enthalpies on average without the coupling, and 0.03 below with it.", "The hull is built from a list of measured and predicted phases of these elements, in the same method. Most of those were relaxed by a learned potential and then loosely by DFT, which in a few left the potential's cell as it was.", "Without spin–orbit coupling, which lowers free atoms of Tl, Pb, Bi and Po, the cohesive energy is too high.", "The states at the Fermi level are averaged over about 0.1 eV.", "A label such as Cl1 counts that element's sites, in the structure's order.", "The formation energy is relative to bcc K, fcc Pb and Cl₂ molecules.", "Our list of phases has no other structure of this formula, so none was compared."], "caution": "Some of these results are doubtful; see the notes after them.", "values": {"formation_energy_eV_per_atom": -1.421, "energy_above_hull_meV_per_atom": 111, "cohesive_energy_eV_per_atom": 3.09, "band_gap_eV": 0.0, "states_at_fermi_level_per_eV_per_atom": 0.28, "unenhanced_sommerfeld_coefficient_mJ_per_K2_per_mol_of_atoms": 0.67, "density_g_per_cm3": 3.77, "volume_Å3_per_atom": 32.6, "magnetic_order": "none", "formation_energy_with_spin_orbit_eV_per_atom": -1.355, "band_gap_with_spin_orbit_eV": 0.0, "states_at_fermi_level_with_spin_orbit_per_eV_per_atom": 0.28, "dimensions_of_bonding": 3, "is_polar": false, "nearest_neighbours_Å": {"Pb–Cl": 2.76, "K–Cl": 3.02}, "neighbours": {"K": "6 Cl (2 at 3.02 and 4 at 3.10 Å) [KCl₆ octahedron, angles 80 to 100°]", "Pb": "6 Cl (2 at 2.76, 2 at 2.78 and 2 at 2.79 Å) [PbCl₆ octahedron, angles 77 to 96°]", "Cl1": "2 Pb at 2.79 Å and 1 K at 3.02 Å", "Cl2": "2 Pb at 2.76 and 2.78 Å (140° apart) and 1 K at 3.10 Å"}, "lowest_mixture_of_other_formulas": [{"formula": "PbCl2", "space_group": "Pnma", "share_of_atoms": 0.5, "formation_energy_eV_per_atom": -1.464, "structure_is_from": "the Materials Project"}, {"formula": "K2PbCl6", "space_group": "P2_1/c", "share_of_atoms": 0.5, "formation_energy_eV_per_atom": -1.598, "structure_is_from": "the Materials Project"}], "energy_above_that_mixture_meV_per_atom": 111}, "structure": {"cell": {"a": 6.724, "c": 12.976}, "sites": [["K", "2a", 0, 0, 0], ["Pb", "4e", 0, 0, 0.3317], ["Cl", "4f", 0.3175, 0.3175, 0], ["Cl", "8j", 0.2899, 0.2899, 0.3177]], "relaxed_in": "r²SCAN+rVV10", "before_relaxation": {"source": "a calculated one from the Alexandria database", "space_group": "P4_2/mnm", "cell": {"a": 6.843, "c": 13.24}, "sites": [["K", "2a", 0, 0, 0], ["Pb", "4e", 0, 0, 0.3315], ["Cl", "4f", 0.3203, 0.3203, 0], ["Cl", "8j", 0.2899, 0.2899, 0.3165]]}}, "notes_on_the_results": {"notes": ["Through its 6 Cl, Pb shares an edge with 1 Pb, and corners with 4 Pb (Pb–Cl–Pb 140°). That count leaves out K.", "No lower state came from starting with parallel or opposed spins.", "Its electrons could fill whole bands, but these overlap the next by at least 0.74 eV.", "In our runs, under 1% of the halogen-rich crystals that began from a measured structure were metals without moments. So the real crystal may distort, split its valences or take moments, and have a gap, though HSE06 seldom opened one in such a metal's own structure."], "on_the_method": {"known_error": "On compounds with a large volume per atom in our tests, it missed measured formation enthalpies by 0.06 eV per atom and volumes by 1.7% on average. Its competing phases and elements may have used any of our builds. Put on one zero, their energies agreed within 0.13 meV per atom in nine of ten, but about one magnetic run in fifty ended in another state."}}, "run_times": {"relaxation_and_ground_state": ["The learned potential PET-MAD, first guess at the structure, which DFT may not use (18 atoms): 14 s on 4 vCPUs (Intel Xeon).", "r²SCAN+rVV10 single point, 7 runs (18 atoms): from 17 s (36 k-points, light settings) to 45 s (36 k-points, spin-polarised, light settings) on 4 vCPUs (Intel Xeon), summing to 3.6 min.", "r²SCAN+rVV10 single point, 4 runs: from 14 s (18 atoms, 36 k-points, spin-polarised, light settings) to 22 s (36 atoms, 3×3×3 k-mesh, spin-polarised, light settings) on 16 vCPUs (Intel Xeon), summing to 66 s.", "r²SCAN+rVV10 relaxation (18 atoms, 64 k-points, 4 steps): 17 s on 16 vCPUs (Intel Xeon).", "r²SCAN+rVV10 single point with band energies (18 atoms, 72 k-points, bands at 63 k-points): 21 s on 16 vCPUs (Intel Xeon).", "r²SCAN+rVV10 single point with density of states (18 atoms, 75 k-points, 600-point k-mesh for the density of states): 27 s on 16 vCPUs (Intel Xeon).", "r²SCAN+rVV10+SOC single point with density of states (18 atoms, 75 k-points, 600-point k-mesh for the density of states): 66 s on 16 vCPUs (Intel Xeon).", "Together these used 68 vCPU-minutes."]}}